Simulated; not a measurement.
{"film": "fluorosilicate glass (SiOF) with 7% F", "guest": "Na", "charge": "+1", "method": "Plane-wave PAW DFT in our DFT code, at Γ, in fixed periodic cells with one added atom of the guest. Many starts were proposed by a learned potential, and r²SCAN found every structure here, with a cutoff of 330 eV, coarse grids and a held total spin. Energies are single points at those structures, with a free spin and the program's search for lower electronic states, in r²SCAN, r²SCAN+rVV10 and PBEsol at 570 eV, and in HSE06 and DD-PBE0 at 510 eV. (The cutoffs are smooth, and the program's warnings quote their upper ends, 10% higher.) Another method may prefer another site, spin or path than r²SCAN's. DD-PBE0 is PBE0 with 1/ε∞ of exact exchange, here 0.48. A full shell with a wide gap was tested for a magnetic state only in r²SCAN. There is no spin–orbit coupling, and no thermal or zero-point term. A cell's highest filled and lowest empty Kohn–Sham levels are given where they lie at the guest, shifted for its images, which can put them outside the gap.", "cells": "The film is modelled by 5 periodic cells, with no surface, which were chosen from 12 for a low energy and a wide gap. Each was built from chosen groups, with no dangling bond, by Wooten, Winer and Weaire's bond switching on our own rough springs, at a chosen 2.1 g/cm³, so its chemistry is assumed, and a deposited film has more defects. The learned potential PET-MAD-S 1.6 then relaxed each, with or without a brief anneal, and kept whichever of 50 or more local disturbances lowered it, and r²SCAN+rVV10 relaxed it to zero stress. This record uses 3 of them.", "check_against_measurements": "This film and charge haven't been checked. In the method's main check, which it missed, singly charged ions' barriers in SiO₂ and As₂Se₃ were about a quarter too low. Six looser comparisons were from 56% too low to 31% too high, and four disputed or doubtful measurements were missed by factors of 2 to 9.", "known_errors": "Cells' barriers scatter by a median 21% of their mean. A missed chain leaves a barrier too high, and a missed site too low. Searched twice as hard from another seed, 11 barriers under 2.8 eV moved by a mean of 7% (37% at worst). Higher ones are usually too high: 11 moved by a mean of 12% (39% at worst), mostly downwards. The RPA, at r²SCAN's structures, differed from 113 full shells' barriers by a mean of 4%, and VASP's r²SCAN from 14 barriers by 1%. In cells four times as large, 9 barriers at charge +1 moved by a mean of 1.4%, and 3 other saddles weren't found again. Real films have rarer and deeper traps, and other defects, than a few small cells do.", "film_alone": {"atoms_in_a_cell": {"Si": 36, "F": 8, "O": 68}, "density_g_per_cm3": 2.2, "r²SCAN_permittivity_at_Γ_as_a_median_of_three_cells": {"static": 3.58, "optical": 2.07}, "gap_at_Γ_eV": {"r²SCAN": 6.57, "r²SCAN+rVV10": 6.45, "PBEsol": 5.86, "HSE06": 7.68, "DD-PBE0": 10.86}}, "definitions": "A cell's barrier is the highest top on the lowest chain of hops found that takes the guest from its lowest site to a site at least 10 Å away, and counts from the lowest site. The search, in r²SCAN, pulled the guest from the low sites in many directions, ran elastic bands between some of them, converged the saddles that mattered, and relaxed to both sides of each. The other methods were run only at the first site and r²SCAN's one or two highest tops, so they can miss their own highest. It's that atom's own barrier, with no field and no other defect. The charge is the whole cell's, and the barrier has no correction for its images. The film's strain energy is that of its atoms as they stand, with the guest taken away, over the untouched film. Its lasting change compares the last site with the first, each emptied and relaxed. Two of the film's atoms count as bonded up to 0.33 Å over their covalent radii's sum, unless both are Si, Ge, B or P and they share two or more N, O or C neighbours. A bond is listed as broken or made only if their distance also changes by over 0.5 Å, and a metal's contacts with metals, Si or Ge aren't listed.", "this_charge's_mean_energy_over_the_stablest_at_mid-gap_eV": {"r²SCAN": 0.0, "HSE06": 0.0}, "mean_barrier_eV": {"r²SCAN": 0.47, "r²SCAN+rVV10": 0.46, "PBEsol": 0.43, "HSE06": 0.46, "DD-PBE0": 0.48}, "methods_spread_percent_of_r²SCAN's": 11, "methods_agree_on_the_cells'_order": true, "rates": {"about": "log₁₀ of the rate a second of such a move, from each method's mean barrier, with an assumed prefactor of 10¹³ a second, no field, and the film and the charge unchanged. An error of 0.2 eV is 1.5 powers of ten at 400 °C.", "100 °C": {"r²SCAN": 6.7, "r²SCAN+rVV10": 6.8, "PBEsol": 7.2, "HSE06": 6.8, "DD-PBE0": 6.5, "r²SCAN's_slowest_and_fastest_cells": [6.3, 7.2]}, "400 °C": {"r²SCAN": 9.5, "r²SCAN+rVV10": 9.6, "PBEsol": 9.8, "HSE06": 9.6, "DD-PBE0": 9.4, "r²SCAN's_slowest_and_fastest_cells": [9.3, 9.8]}}, "by_cell": {"cell 1": {"search": "168 pulls and 14 bands met 31 sites and 11 converged saddles, in 4,294 force calls, until nothing was left to try.", "barrier_eV": {"r²SCAN": 0.47, "r²SCAN+rVV10": 0.47, "PBEsol": 0.44, "HSE06": 0.48, "DD-PBE0": 0.49, "r²SCAN in VASP 6.6.1": 0.47, "RPA on r²SCAN's orbitals, at Γ only, with a screening cutoff of 400 eV": 0.46}, "r²SCAN": {"lowest_site": {"film's_bonds_changed": "none", "neighbours_Å": "F 2.22, F 2.27, O 2.52, F 2.58, O 2.65", "guest's_Bader_charge_e": 0.94, "cell's_moment_μB": 0, "film's_strain_energy_eV": 0.36, "atoms_within_3.6_Å_of_the_guest_xyz": "F 0.94 1.96 0.44; F 1.49 -0.52 -1.62; O -1.03 -2.10 -0.93; F -0.70 1.30 -2.12; O -2.61 -0.10 -0.47; Si -2.36 -1.32 -1.48; O -2.42 1.30 1.65; O -1.29 -0.56 3.14; Si -3.41 1.03 0.40"}, "highest_top": {"distance_from_the_lowest_site_Å": 8.9, "film's_bonds_changed_since_then": "none", "neighbours_Å": "F 2.10, O 2.31, O 2.40, O 2.41, O 2.46", "guest's_Bader_charge_e": 0.91, "cell's_moment_μB": 0, "film's_strain_energy_eV": 0.55, "atoms_within_3.6_Å_of_the_guest_xyz": "F 0.48 2.04 0.03; O -1.09 -1.96 -0.58; O -1.44 0.16 -1.91; O 1.71 -0.37 1.65; O -0.51 -1.48 1.90; Si -1.38 -2.46 0.94; Si -1.74 -1.45 -1.98; Si 0.94 -1.42 2.63; Si 1.86 2.81 0.35; Si 3.18 0.19 1.25; O 2.94 1.72 0.79"}, "hops": [{"top_eV": 0.46, "neighbours_at_the_top_Å": "O 2.50, O 2.57, O 2.90, O 2.91", "next_site_eV": 0.38, "neighbours_there_Å": "F 2.21, O 2.50, O 2.73, O 2.73", "guest_moves_Å": 7.1, "film's_largest_move_Å": 0.5, "lesser_sites_passed": 3}, {"top_eV": 0.47, "neighbours_at_the_top_Å": "F 2.10, O 2.31, O 2.40, O 2.41, O 2.46", "next_site_eV": 0.32, "neighbours_there_Å": "O 2.50, O 2.52, O 2.68, O 2.71", "guest_moves_Å": 4.7, "film's_largest_move_Å": 0.4, "lesser_sites_passed": 1}], "film's_bonds_changed_at_the_end": "none", "lasting_change_in_the_film_eV": 0.0}}, "cell 2": {"search": "137 pulls and 8 bands met 20 sites and 7 converged saddles, in 2,911 force calls, until nothing was left to try.", "barrier_eV": {"r²SCAN": 0.49, "r²SCAN+rVV10": 0.49, "PBEsol": 0.44, "HSE06": 0.48, "DD-PBE0": 0.52}, "r²SCAN": {"lowest_site": {"film's_bonds_changed": "none", "neighbours_Å": "O 2.32, F 2.34, O 2.38, O 2.40", "guest's_Bader_charge_e": 0.92, "cell's_moment_μB": 0, "film's_strain_energy_eV": 0.38, "atoms_within_3.6_Å_of_the_guest_xyz": "O 1.86 0.38 1.34; F 1.41 -1.54 -1.05; O -1.15 -1.72 1.18; O -2.38 -0.03 -0.23; F 0.00 0.20 2.99; Si -2.66 -1.27 0.78; O -1.66 1.30 -2.27; O 2.81 1.13 -0.98; Si 3.24 0.60 0.48; Si 1.57 0.40 2.95; Si -2.99 0.83 -1.46; Si 1.59 -1.58 -2.64"}, "highest_top": {"distance_from_the_lowest_site_Å": 7.0, "film's_bonds_changed_since_then": "none", "neighbours_Å": "O 2.33, O 2.34, O 2.74", "guest's_Bader_charge_e": 0.93, "cell's_moment_μB": 0, "film's_strain_energy_eV": 0.33, "atoms_within_3.6_Å_of_the_guest_xyz": "O -1.15 -0.46 -1.97; O -1.04 -0.49 2.04; O -0.74 2.04 -1.67; Si -1.66 1.00 -2.53; O 1.44 -1.17 2.67; Si 0.12 -0.42 3.22; O 3.07 -1.61 -0.46; Si 0.68 2.76 -2.05; O 1.39 3.16 -0.65; Si -1.09 -1.91 -2.75; O 1.55 1.63 -2.76; Si -2.67 -0.76 2.23"}, "hops": [{"top_eV": 0.49, "neighbours_at_the_top_Å": "O 2.38, O 2.41, O 2.56", "next_site_eV": 0.31, "neighbours_there_Å": "O 2.32, O 2.49, O 2.56, O 2.61, O 2.88", "guest_moves_Å": 5.7, "film's_largest_move_Å": 0.4}, {"top_eV": 0.49, "neighbours_at_the_top_Å": "O 2.33, O 2.34, O 2.74", "next_site_eV": 0.29, "neighbours_there_Å": "O 2.49, O 2.51, O 2.59, O 2.68, O 2.74", "guest_moves_Å": 3.5, "film's_largest_move_Å": 0.2, "lesser_sites_passed": 1}, {"top_eV": 0.47, "neighbours_at_the_top_Å": "F 2.28, O 2.29, O 2.34, O 2.52", "next_site_eV": 0.0, "neighbours_there_Å": "O 2.32, F 2.34, O 2.38, O 2.40", "guest_moves_Å": 3.9, "film's_largest_move_Å": 0.5}], "film's_bonds_changed_at_the_end": "none", "lasting_change_in_the_film_eV": 0.0}}, "cell 3": {"search": "180 pulls and 9 bands met 25 sites and 11 converged saddles, in 4,202 force calls, of which the last 3,513 gained little or nothing.", "barrier_eV": {"r²SCAN": 0.43, "r²SCAN+rVV10": 0.43, "PBEsol": 0.4, "HSE06": 0.43, "DD-PBE0": 0.44}, "r²SCAN": {"lowest_site": {"film's_bonds_changed": "none", "neighbours_Å": "F 2.18, F 2.20, O 2.34, O 2.49, O 2.64, O 2.64", "guest's_Bader_charge_e": 0.92, "cell's_moment_μB": 0, "film's_strain_energy_eV": 0.42, "atoms_within_3.6_Å_of_the_guest_xyz": "F -1.07 0.50 1.83; F -1.16 1.07 -1.54; O 0.65 -1.54 -1.64; O 1.60 1.70 0.86; O -1.62 -2.01 -0.54; O 2.39 0.28 -1.10; Si 2.23 -1.17 -1.83; Si -0.66 -2.52 -1.75; Si 2.97 1.18 0.13; Si -0.88 1.19 3.27; Si 1.08 2.88 1.85"}, "highest_top": {"distance_from_the_lowest_site_Å": 7.0, "film's_bonds_changed_since_then": "none", "neighbours_Å": "F 2.11, O 2.25, F 2.35, O 2.38, O 2.56, O 2.87", "guest's_Bader_charge_e": 0.91, "cell's_moment_μB": 0, "film's_strain_energy_eV": 0.56, "atoms_within_3.6_Å_of_the_guest_xyz": "F -0.91 1.01 1.61; O 1.92 1.11 0.35; F 1.65 -1.67 0.08; O 0.15 -1.40 -1.92; O -2.00 -1.49 -0.59; O 1.12 1.60 -2.10; Si -1.46 -1.54 -2.11; Si 1.28 -2.39 -1.30; Si 2.44 1.39 -1.18; Si -2.48 1.00 1.97; Si 2.51 1.24 1.88; O -3.03 -0.46 1.54; F -1.94 -0.21 -2.82; O 1.92 0.08 2.84"}, "hops": [{"top_eV": 0.36, "neighbours_at_the_top_Å": "F 2.29, F 2.45, O 2.69, O 2.70", "next_site_eV": 0.13, "neighbours_there_Å": "F 2.37, O 2.42, F 2.44, O 2.69, O 2.78", "guest_moves_Å": 5.1, "film's_largest_move_Å": 0.4, "lesser_sites_passed": 1}, {"top_eV": 0.43, "neighbours_at_the_top_Å": "F 2.11, O 2.25, F 2.35, O 2.38, O 2.56, O 2.87", "next_site_eV": 0.02, "neighbours_there_Å": "F 2.23, F 2.33, O 2.39, F 2.39, O 2.51, O 2.77, O 2.83", "guest_moves_Å": 4.0, "film's_largest_move_Å": 0.3}, {"top_eV": 0.4, "neighbours_at_the_top_Å": "F 2.26, O 2.43", "next_site_eV": 0.12, "neighbours_there_Å": "F 2.27, O 2.52, O 2.54, O 2.61, O 2.67, O 2.74", "guest_moves_Å": 3.7, "film's_largest_move_Å": 0.3}], "film's_bonds_changed_at_the_end": "none", "lasting_change_in_the_film_eV": 0.0}}}, "run_times": ["further relaxations at one charge, in r²SCAN at the searches' cutoff, in our DFT code, 3 runs (113 atoms): 693 to 1,080 s each on 8 vCPUs (AMD EPYC).", "a stretch of the search for hops, in r²SCAN at the searches' cutoff, in our DFT code, 6 runs (113 atoms): 3,091 to 7,378 s each on 8 vCPUs (AMD EPYC, Intel Xeon).", "single points in r²SCAN, with the search for lower states, in our DFT code, 6 runs (112 to 113 atoms): 188 to 537 s each on 8 vCPUs (AMD EPYC, Intel Xeon).", "single points in r²SCAN, then r²SCAN+rVV10, then PBEsol, with the search for lower states, in our DFT code, 9 runs (113 atoms): 66 to 159 s each on 8 vCPUs (AMD EPYC, Intel Xeon).", "single points in HSE06, then DD-PBE0, with the search for lower states, in our DFT code, 9 runs (113 atoms): 14 to 24 s each on one H200.", "relaxations of the film with the guest taken out, in r²SCAN at the searches' cutoff, in our DFT code, 3 runs (112 atoms): 175 to 260 s each on 4 vCPUs (AMD EPYC).", "single point with r²SCAN, then the RPA, in our DFT code, 3 runs (113 atoms): 47 to 52 s each on one H200."]}